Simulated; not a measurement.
{"formula": "Hg4CdF10", "space_group": "I4/m", "property": "refractive index and optical absorption", "method": {"name": "r²SCAN with spin–orbit coupling, by independent particles, with the shift that would give HSE06's gap without the coupling, and without excitons, local fields or phonons", "program": "dft", "known_error": "In our tests it missed 15 measured gaps of compounds of Tl, Pb or Bi by 0.4 eV on average, mostly too low, and eight refractive indices were 4% too high."}, "notes": ["Each transition is smeared by 0.1 eV, which limits how well an onset is placed.", "The onsets share the error of HSE06's gap. In our tests on 31 oxides and halides of Zn, Cd, Ga, In, Ge, Sn or Sb, HSE06's gap was nearly always narrower than the measured one, by 0.55 eV on average.", "The remaining notes are on the crystal's structure and ground state.", "The gap of a halide in r²SCAN is typically 25 to 35% too narrow, by our tests.", "With spin–orbit coupling a gap in r²SCAN is usually too narrow, so it needn't be nearer the real one than the gap without."], "structure": {"cell": {"a": 8.721, "c": 5.517}, "sites": [["Hg", "8h", 0.2011, 0.3996, 0], ["Cd", "2a", 0, 0, 0], ["F", "4d", 0, 0.5, 0.25], ["F", "16i", 0.0986, 0.1962, 0.2455]], "relaxed_in": "r²SCAN", "starting_structure": "a calculated one from the Alexandria database"}, "values": {"refractive_index_at_long_wavelengths": 1.74, "electronic_permittivity": 3.03, "refractive_index_at_589_nm": 1.77, "birefringence_at_long_wavelengths": 0.0, "birefringence_at_589_nm": 0.0, "abbe_number": 30, "onset_of_direct_absorption_at_1_per_μm_eV": 3.77, "onset_above_band_gap_eV": 0.92, "onset_of_direct_absorption_at_10_per_μm_eV": 4.8, "direct_absorption_at_589_nm_per_μm": 0, "efficiency_of_an_ideal_solar_cell_0.5_μm_thick_by_direct_absorption_percent": 1.2}, "ground_state": {"method": "r²SCAN", "program": "dft", "energy_above_hull_meV_per_atom": 1, "magnetic_order": "none"}, "notes_on_the_results": {"notes": ["Every transition is moved up by 1.39 eV, which without the coupling would make the least direct gap 3.20 eV, as in HSE06. The coupling narrows r²SCAN's least direct gap by 0.36 eV, to 1.46 eV, which the shift makes 2.85 eV. It narrows r²SCAN's band gap by 0.36 eV, and the same change turns the 3.20 eV in HSE06 into 2.85 eV.", "Direct absorption that is under 1 per μm, but can still matter in a thick piece, begins at the least direct gap of 2.85 eV.", "Up to 10 eV, the mean ε₂, smoothed by 0.1 eV, has a peak of 2.5 at 9.0 eV.", "Sunlight (AM1.5G) offers 2.7 mA/cm² above the band gap of 2.85 eV, of which a film 500 nm thick on a mirror, with no reflection at its front, absorbs 0.5. With only the radiative loss of a perfect absorber with that gap, a film's efficiency would be 1.2%.", "Without the coupling, by the same functional and shift, absorption would reach 1 per μm at 3.86 eV, which is 0.66 eV above its band gap of 3.20 eV; the index at 589 nm would be 1.77; the Abbe number would be 31.6; a film's efficiency would be 0.7%."]}, "run_times": {"this_property": ["r²SCAN single point, 2 runs (15 atoms): 3 s (45 k-points) and 6 s (180 k-points) on 4 vCPUs (AMD EPYC).", "HSE06 single point with band energies (15 atoms, 45 k-points, bands at 4 k-points): 23 s on 16 vCPUs (Intel Xeon).", "r²SCAN+SOC single point with band energies (15 atoms, 45 k-points, with a search for the band edges over many further k-points): 38 s on 16 vCPUs (Intel Xeon).", "r²SCAN+SOC single point with independent-particle optics (15 atoms, 6×6×6 k-mesh, 18×18×18 k-mesh for the optics, 262 bands): 27 min on 16 vCPUs (Intel Xeon).", "r²SCAN single point with independent-particle optics (15 atoms, 6×6×6 k-mesh, 18×18×18 k-mesh for the optics, 131 bands): 2.6 min on 16 vCPUs (Intel Xeon).", "r²SCAN single point with independent-particle optics (15 atoms, 96 k-points, 48-point k-mesh for the optics, 131 bands, k·p interpolation between the k-points): 24 s on 4 vCPUs (AMD EPYC).", "Together these used 8.2 vCPU-hours."]}}